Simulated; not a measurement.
{"formula": "Zn(NH3)CO3", "space_group": "Pna2_1", "property": "point defect", "of": {"defect": "N on O's site", "site": ["O", "4a", 0.0148, 0.1065, 0.7241]}, "method": {"name": "DD-RSH-CAM supercell at one k-point, with the atoms held where r²SCAN+rVV10 left them after a search in PBEsol, and corrected for its size", "program": "VASP 6.6.1, with our DFT code for the band gap and the permittivities, and pydefect 0.10.1 for the correction"}, "notes": ["Only the nearest neighbours are listed, so longer bonds may be left out.", "The remaining notes are on the crystal's structure and ground state.", "The gap in r²SCAN+rVV10 is typically 20 to 30% too narrow, by our tests."], "caution": "Some of these results are doubtful; see the notes after them.", "structure": {"cell": {"a": 9.197, "b": 7.544, "c": 5.256}, "sites": [["Zn", "4a", 0.1426, 0.1825, 0], ["C", "4a", 0.122, 0.8616, 0.2578], ["O", "4a", 0.0148, 0.1065, 0.7241], ["O", "4a", 0.1606, 0.7188, 0.3731], ["O", "4a", 0.218, 0.9687, 0.1745], ["N", "4a", 0.0607, 0.3455, 0.2605], ["H", "4a", 0.0446, 0.6304, 0.7112], ["H", "4a", 0.0612, 0.2818, 0.4321], ["H", "4a", 0.11, 0.4654, 0.2861]], "relaxed_in": "r²SCAN+rVV10", "starting_structure": "a calculated one from the Materials Project"}, "values": {"host_band_gap_eV": 8.92, "stable_charges": [1, 0, -1], "transition_levels": [{"charges": "+1/0", "above_valence_band_eV": 0.84, "below_conduction_band_eV": 8.08}, {"charges": "0/-1", "above_valence_band_eV": 5.3, "below_conduction_band_eV": 3.61}]}, "ground_state": {"method": "r²SCAN+rVV10", "program": "our DFT code", "energy_above_hull_meV_per_atom": 3, "magnetic_order": "none"}, "notes_on_the_results": {"notes": ["Charges from +1 to −1 were calculated, in a supercell of 72 atoms whose images lie 9.2 Å apart. There, at one mean-value k-point, away from Γ, VASP relaxed eleven defect structures with PBEsol, and then, with r²SCAN+rVV10, the best at each charge that the defect held. A relaxation stops, often at its first step in the second functional, once it is predicted to gain under 4 meV more in the first or 8 meV in the second, and that gain is counted. One that runs out of steps may have up to 50 meV left. The size correction (after Kumagai and Oba) uses a static permittivity of 4.5 to 5.2 by axis. Of three sites it is on the one that is lowest at a charge of −1, by 0.21 and 0.22 eV in PBEsol. Its other charges were started only there, and on another site its levels may differ.", "VASP then ran DD-RSH-CAM on three of the defect's structures and on the perfect cell, with the atoms held. Those are the states that were stable in r²SCAN or might become so, and the hybrid hasn't tested any other charge. The valence-band top is the perfect cell's highest level, moved by r²SCAN's step from its k-point to the true top, and the gap of 8.9 eV is DD-RSH-CAM's by our DFT code. DD-RSH-CAM's share of exact exchange falls from 100% at short range to 41% at long range, which is the inverse of the crystal's electronic permittivity, and is half way between at 0.4 Å.", "As the Fermi level rises through the gap, the defect's charge goes from +1 to 0, then −1. (+1/0) lies 0.84 eV above the valence-band top and 8.08 eV below the conduction-band bottom. (0/−1) lies 5.30 eV above the valence-band top and 3.61 eV below the conduction-band bottom.", "Counting from the valence-band top, the study from r²SCAN+rVV10's energies, in HSE06's gap of 5.8 eV, has (+1/0) at 0.11 eV; (0/−1) at 2.91 eV. That puts (+1/0) 5.69 eV and (0/−1) 2.89 eV below HSE06's conduction-band bottom.", "At a charge of −1, it has 1 C at 1.33 Å, 1 H at 1.93 Å and 2 Zn at 1.94 to 2.03 Å, where O had 1 C at 1.29 Å, 1 Zn at 1.95 Å and 1 H at 2.07 Å, and lies 0.5 Å off the site. At a charge of 0, with one unpaired electron and 80% of the atoms' spin on one N, it has 1 C at 1.33 Å, 1 Zn at 1.94 Å and 1 H at 1.94 Å, where O had 1 C at 1.29 Å, 1 Zn at 1.95 Å and 1 H at 2.07 Å. At a charge of +1, it has 1 C at 1.31 Å and 1 Zn at 1.92 Å, where O had 1 C at 1.29 Å and 1 Zn at 1.95 Å, and lies 0.3 Å off the site.", "At a charge of +1, DD-RSH-CAM leaves a force of 3.9 eV/Å, net of any in the perfect cell, on an atom, so that state might gain up to some tenths of an eV by relaxing.", "In the study in r²SCAN, the last hole at a charge of +1 is bound hardly more deeply, if at all, than one that traps itself in the perfect crystal, which gains 0.72 eV with its self-interaction avoided. So it may belong or pass to the host, and that charge may not be stable. In our tests on nine oxides of Zn, Cd or main-group metals, DD-RSH-CAM's gap was always wider than the measured one, by 0.7 eV on average. So this gap may be too wide, and levels may lie nearer one edge or both than is given."], "on_the_method": {"known_error": "This sort of defect wasn't checked systematically, but donors' levels deeper than 0.1 eV were 0.4 eV from measured ones on average, and anion vacancies' 0.2 eV."}}, "run_times": {"this_property": ["Our DFT code, r²SCAN DFPT permittivity and Born charges with their ground state (36 atoms, 45 k-points, further k-points of its own for the field's response): 20 s on 16 vCPUs (AMD EPYC).", "Our DFT code, RPA@r²SCAN dielectric matrix at one q-point with its ground state (36 atoms, 2 k-points, 1,521 empty bands, 150 eV screening cutoff): 33 s on 16 vCPUs (AMD EPYC).", "Our DFT code, DD-RSH-CAM single point (36 atoms, 18 k-points): 60 s on 16 vCPUs (AMD EPYC).", "Our DFT code, r²SCAN single point (36 atoms, 45 k-points): 16 s on 4 vCPUs (AMD EPYC).", "Our DFT code, r²SCAN single point (36 atoms, 120 k-points): 16 s on 16 vCPUs (AMD EPYC).", "Our DFT code, r²SCAN single point with band energies (36 atoms, 45 k-points, bands at 54 k-points): 19 s on 16 vCPUs (AMD EPYC).", "Our DFT code, r²SCAN single point with band energies (36 atoms, 45 k-points, bands at 4 k-points): 25 s on 4 vCPUs (AMD EPYC).", "Our DFT code, HSE06 single point (36 atoms, 18 k-points): 58 s on 16 vCPUs (AMD EPYC).", "Our DFT code, r²SCAN single point with band energies (36 atoms, 64 k-points, bands at 4 k-points): 11 s on 16 vCPUs (AMD EPYC).", "Our DFT code, r²SCAN DFPT Γ-point phonons, permittivity and Born charges with their ground state (36 atoms, 45 k-points, further k-points of its own for the field's response): 84 s on 16 vCPUs (AMD EPYC).", "pydefect, finite-size charge corrections, 12 runs: 2 to 3 s each on 4 vCPUs, summing to 27 s.", "Its runs, timed or not, include those on the perfect crystal, and the semilocal search for the defect's structures."]}}